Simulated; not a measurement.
{"material": "amorphous Si₈₅Al₁₅ oxide", "nominal_atomic_percent": {"Al": 5.13, "O": 65.81, "Si": 29.06}, "how_its_cells_were_made": "The learned potential PET-MAD-S 1.6 cooled 6 melts of about 100 atoms (starting temperature 4300 to 4500 K) at 94 to 99 K/ps, with its pressure corrected to DFT's, to 45% of their starting temperature, and then to 300 K in a few ps. VASP, in r²SCAN+rVV10 without spin, then relaxed each glass's atoms and volume at 0 K. Springs kept the hot anions from pairing. So fast a quench leaves more disorder than a real glass has, and the composition may really crystallise or unmix.", "cell": "Number 1 of 6. One cell's values scatter about the glass's.", "atoms_in_the_cell": {"Al": 6, "O": 67, "Si": 29}, "structure": {"method": "A learned potential's quench, last relaxed in r²SCAN+rVV10 by our DFT code.", "cubic_cell_side_angstrom": 11.318, "positions_angstrom": {"Al": [[3.08, 8.66, 2.58], [5.82, 10.2, 1.34], [4.8, 10.58, 10.0], [1.05, 3.07, 1.0], [6.75, 8.11, 11.09], [9.24, 0.04, 10.6]], "O": [[11.1, 0.51, 6.84], [10.87, 0.23, 11.31], [3.49, 9.92, 9.12], [8.84, 9.71, 10.78], [1.49, 1.6, 4.24], [5.57, 0.47, 9.07], [4.26, 6.13, 4.49], [1.28, 10.48, 5.09], [4.3, 11.29, 0.34], [1.24, 9.32, 10.32], [1.27, 9.81, 7.67], [10.93, 8.68, 3.38], [11.08, 6.11, 7.27], [2.52, 8.07, 4.13], [8.83, 7.15, 2.71], [1.5, 4.66, 0.77], [0.29, 2.62, 10.71], [5.76, 3.71, 3.26], [1.51, 7.28, 0.66], [8.87, 1.9, 6.7], [7.08, 8.78, 1.5], [4.11, 2.25, 10.36], [5.9, 9.64, 10.92], [4.32, 2.32, 1.64], [1.78, 9.88, 2.39], [1.98, 5.92, 5.67], [8.0, 1.08, 11.26], [5.55, 10.1, 5.15], [11.07, 6.24, 2.09], [10.29, 2.32, 4.57], [6.79, 3.23, 0.87], [6.14, 0.03, 2.69], [9.03, 3.37, 10.53], [9.49, 4.43, 6.0], [10.98, 0.03, 3.27], [1.27, 6.94, 9.32], [8.9, 7.08, 6.4], [9.59, 8.68, 8.44], [4.61, 2.63, 7.89], [10.98, 4.9, 9.6], [3.76, 7.29, 1.78], [3.05, 3.57, 6.04], [6.23, 4.88, 5.61], [4.62, 9.53, 2.61], [9.42, 0.38, 8.89], [4.66, 4.84, 1.24], [10.53, 7.7, 10.73], [7.97, 7.42, 10.11], [2.05, 1.52, 0.54], [6.25, 6.54, 2.48], [3.65, 0.12, 3.97], [7.73, 9.36, 6.55], [2.06, 5.73, 3.04], [6.64, 2.79, 9.63], [7.23, 8.49, 4.11], [3.09, 1.0, 6.31], [10.63, 2.63, 8.38], [1.56, 0.41, 9.49], [4.19, 5.72, 7.08], [5.58, 6.89, 11.26], [10.6, 6.39, 4.62], [10.4, 9.34, 6.13], [7.76, 2.97, 4.66], [0.07, 2.5, 2.24], [1.86, 4.76, 8.06], [5.83, 7.55, 6.12], [5.28, 2.33, 5.4]], "Si": [[7.33, 7.71, 2.72], [5.44, 3.53, 1.72], [2.43, 0.5, 4.92], [5.02, 6.42, 1.36], [0.8, 0.99, 10.77], [0.63, 5.68, 8.55], [0.0, 1.62, 3.56], [9.96, 1.29, 7.73], [1.28, 5.98, 1.64], [2.77, 5.0, 6.75], [6.57, 8.87, 5.52], [5.28, 2.02, 9.21], [10.02, 5.95, 6.06], [2.68, 6.49, 4.32], [10.44, 3.41, 9.77], [9.24, 8.37, 10.01], [10.35, 7.13, 3.21], [4.03, 2.35, 6.43], [9.12, 2.93, 5.48], [5.18, 6.1, 5.83], [0.53, 9.99, 3.36], [5.07, 10.7, 3.71], [1.93, 10.15, 9.11], [0.81, 7.8, 10.61], [9.13, 8.61, 6.91], [0.29, 10.33, 6.52], [7.62, 2.6, 10.93], [6.24, 3.48, 4.75], [3.75, 1.49, 0.4]]}}, "density": {"method": "The volume that VASP's r²SCAN+rVV10 gave after the learned potential's quench.", "known_error": "It was 4% from the measured density (root mean square) in 45 oxide glasses and dense films.", "g_per_cm3": 2.35}, "thermal_conductivity": {"method": "Calculated by the harmonic theory of Allen and Feldman, in r²SCAN+rVV10 without spin, by our plane-wave PAW DFT code. That relaxed the cell's atoms again at its volume, to 0.003 eV/Å, and found its force constants by perturbation theory, at 500 eV and Γ. They were interpolated to 4×4×4 wavevectors, with the long-ranged forces of the Born charges. A mode's diffusivity sums its couplings to the others by the heat flux, and we gave that sum's delta function a Gaussian's standard deviation of 1.5 meV, which is four spacings of the lower half of the modes. The modes have Bose–Einstein statistics, and the structure is frozen at every temperature. Anharmonicity, the long free paths of sound waves, any electrons' heat and a film's interfaces are left out.", "known_error": "It usually reads low, and it failed its check on films. For about 55 bulk oxide glasses at room temperature, it gave a median 0.8 of the measured value, and 0.65 to 1.1 for eight in ten. About a quarter of those were measured as diffusivities, which we multiplied by our own heat capacities. For 19 oxide and nitride films the median was 0.8 too, but that range was 0.5 to 1.6, and it predicted the changes between one laboratory's films no better than assuming none. In–Zn and In–Ga–Zn oxides read 0.45 to 0.75, and no oxide of Hf or Zr could be checked. Other temperatures are nearly unchecked, and the cold values can be much lower still, as Si₃N₄'s was at 100 K.", "at_300_k_w_per_m_k": 0.966, "along_x_y_and_z_at_300_k_w_per_m_k": [1.07, 0.929, 0.898], "by_temperature_w_per_m_k": {"100 K": 0.475, "150 K": 0.666, "200 K": 0.799, "250 K": 0.895, "300 K": 0.966, "400 K": 1.06, "500 K": 1.13, "600 K": 1.17}}, "dielectric_response": {"method": "Perturbation theory in r²SCAN+rVV10 by our DFT code, on a shifted 2×2×2 mesh, with the ions' part from the harmonic modes at Γ. One soft mode can dominate that part in a cell.", "known_error": "These weren't themselves checked against measurements. In 356 oxide cells both constants were a median 2% above those of a method in VASP, whose static constant erred by about 25% against measured oxides. That one was 1.6 to 1.8 times too high for five of nine films with much La or Zr, and only 0.4 to 0.6 of the four highest measured constants, those of Nb₂O₅, SrTa₂O₆, LaLuO₃ and a bismuth borate.", "electronic_dielectric_constant": 2.24, "static_dielectric_constant": 4.33, "mean_born_charges_e": {"Al": 2.6, "O": -1.62, "Si": 3.2}}, "run_times": ["r²SCAN+rVV10 relaxation, perturbation theory with a field and Allen–Feldman sums in our DFT code (102 atoms): 422 s on 16 vCPUs (AMD EPYC)."]}